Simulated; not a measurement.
{"formula": "HfSnTe4", "space_group": "Cmc2_1", "property": "refractive index and optical absorption", "method": {"name": "r²SCAN+rVV10 by independent particles, moved to HSE06's gap, without excitons, local fields, phonons or spin–orbit coupling", "program": "dft", "known_error": "In our tests on 54 crystals with direct gaps over 1.2 eV, it missed the refractive index measured below the gap by 3% on average, while Abbe numbers were about a quarter too high, and absorption near the edge was often only half the measured."}, "notes": ["Local fields would lower the index and the absorption most for light polarised perpendicular to its layers. In our tests on four layered semiconductors, that index less the one within the layers was 0.2 to 0.6 too high, so a large birefringence may be half the real one, and a small one many times too small or of the wrong sign. If p, d or f levels of Te form a band edge, spin–orbit coupling mixes them, which can brighten a weak or forbidden transition, though not one that parity forbids, and can shrink the spread between polarisations.", "Coordinates of k are in the reciprocal axes of the conventional cell.", "The remaining notes are on the crystal's structure and ground state.", "The ground state's two gaps alone don't show whether spin–orbit coupling has inverted the bands."], "caution": "Some of these results are doubtful; see the notes after them.", "structure": {"cell": {"a": 4.059, "b": 16.396, "c": 11.436}, "sites": [["Hf", "4a", 0, 0.1497, 0], ["Sn", "4a", 0, 0.2758, 0.1882], ["Te", "4a", 0, 0.1096, 0.7384], ["Te", "4a", 0, 0.2274, 0.4307], ["Te", "4a", 0, 0.3991, 0.6821], ["Te", "4a", 0, 0.4816, 0.4741]], "relaxed_in": "r²SCAN+rVV10", "starting_structure": "a calculated one from the Alexandria database"}, "values": {"refractive_index_at_long_wavelengths": 3.59, "electronic_permittivity": 12.9, "refractive_index_at_589_nm": 4.27, "refractive_index_at_589_nm_by_polarisation": {"along a": 4.11, "along b": 3.92, "along c": 4.73}, "birefringence_at_long_wavelengths": 0.597, "birefringence_at_589_nm": 0.815, "abbe_number": null, "onset_of_direct_absorption_at_1_per_μm_eV": 1.07, "onset_above_band_gap_eV": 0.45, "onset_of_direct_absorption_at_10_per_μm_eV": 1.51, "direct_absorption_at_589_nm_per_μm": 19, "efficiency_of_an_ideal_solar_cell_0.5_μm_thick_by_direct_absorption_percent": 14.4}, "ground_state": {"method": "r²SCAN+rVV10", "program": "dft", "energy_above_hull_meV_per_atom": 22, "magnetic_order": "none"}, "notes_on_the_results": {"notes": ["Every transition is moved up by 0.29 eV, which makes the least direct gap 0.68 eV, as in HSE06. The band gap in HSE06 is 0.62 eV, and without phonons nothing is absorbed between the two.", "The transition across r²SCAN+rVV10's least direct gap, at the zone-boundary point k = (0, 1, 0), is forbidden or nearly so: its Kane energy 2|p|²/m is under 0.01 eV. The first transition at that point whose mean Kane energy is 1 eV or more lies 0.82 eV higher.", "Direct absorption that is under 1 per μm, but can still matter in a thick piece, begins at the least direct gap of 0.68 eV.", "Some polarisation reaches 1 per μm at 1.02 eV, and at 1.24 eV all of them do, a spread of 0.22 eV. By axis, it is first reached at 1.24 eV along a, 1.20 eV along b and 1.02 eV along c.", "Up to 8 eV, the mean ε₂, smoothed by 0.1 eV, has peaks of 16 at 3.3 eV and 14 at 5.0 eV.", "Light of 589 nm lies above the direct gap, so the index there is the real part of a complex one, which we haven't tested and which can change fast with the wavelength. The mean index doesn't rise from 656 nm to 486, where it is 4.05 and 3.72, so it has no Abbe number.", "Sunlight (AM1.5G) offers 61.5 mA/cm² above the band gap of 0.62 eV, of which a film 500 nm thick on a mirror, with no reflection at its front, absorbs 45.6 by direct transitions. With only the radiative loss of a perfect absorber with that gap, a film's efficiency would be 14.4%.", "Spin–orbit coupling, which is left out, narrows the least direct gap by 0.11 eV, and may move the onsets by as much.", "The onsets share the error of HSE06's gap. In our tests on 27 semiconductors to which it gave under 1 eV, HSE06 missed the measured gap by 0.2 eV on average.", "The remaining notes are on the crystal's structure and ground state.", "In r²SCAN+rVV10, a gap as narrow as this crystal's is often half the real one, or less."]}, "run_times": {"this_property": ["HSE06 single point with band energies (12 atoms, 60 k-points, bands at 5 k-points): 36 s on 32 vCPUs (AMD EPYC).", "r²SCAN+rVV10 single point with independent-particle optics (12 atoms, 120 k-points, 60-point k-mesh for the optics, 181 bands, k·p interpolation between the k-points): 2.6 min on 4 vCPUs (AMD EPYC).", "r²SCAN+rVV10 single point with independent-particle optics (12 atoms, 120 k-points, 1 k-point for the optics, 27 empty bands): 2.0 min on 4 vCPUs (AMD EPYC).", "Together these used 38 vCPU-minutes."]}}